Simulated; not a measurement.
{"formula": "Ca2SiO4", "space_group": "Pnma", "property": "spin–orbit splittings at the band edges", "method": {"name": "r²SCAN with spin–orbit coupling", "program": "dft", "known_error": "In our tests on 11 semiconductors with no atom heavier than tellurium, r²SCAN's split-off energies were typically 5% under the measured ones (in Carrier and Wei, arXiv:cond-mat/0403409), while its gaps are usually too narrow, and its spin splittings have had only one test against measurement (Sakano et al., arXiv:1205.3005)."}, "notes": ["The bands, and so the gap, were made self-consistent with spin–orbit coupling, with no atom moved.", "The crystal has an inversion, which with time reversal keeps every level twofold, so no band's spins are split.", "The remaining notes are on the crystal's structure and ground state.", "A crystal with this formula and space group has been made, but this one began from another, predicted structure, and needn't have the same arrangement of atoms.", "The gap in r²SCAN is typically 20 to 30% too narrow, by our tests."], "caution": "The crystal's structure or ground state is in some doubt; see the notes after the results.", "values": {"r²SCAN_gap_without_the_coupling_eV": 5.21, "r²SCAN_gap_with_the_coupling_eV": 5.21, "valence_top_at": "Γ", "conduction_bottom_at": "Γ", "valence_spin_splitting_meV": 0, "valence_spin_splitting_coefficient_α_eV_Å": 0, "conduction_spin_splitting_meV": 0, "conduction_spin_splitting_coefficient_α_eV_Å": 0}, "structure": {"cell": {"a": 9.698, "b": 7.015, "c": 5.345}, "sites": [["Ca", "4a", 0, 0, 0], ["Ca", "4c", 0.151, 0.25, 0.4904], ["Si", "4c", 0.3211, 0.25, 0.9917], ["O", "4c", 0.1527, 0.25, 0.9492], ["O", "4c", 0.3653, 0.25, 0.2892], ["O", "8d", 0.1181, 0.5609, 0.356]], "relaxed_in": "r²SCAN", "starting_structure": "a calculated one from the Materials Project"}, "ground_state": {"method": "r²SCAN", "program": "dft", "energy_above_hull_meV_per_atom": 40, "magnetic_order": "none"}, "notes_on_the_results": {"notes": ["Without the coupling, neither edge is a threefold level that lies clear of the other bands, so no split-off energy is given.", "The remaining notes are on the crystal's structure and ground state.", "The crystal lies 40 meV per atom above another structure of this formula, a measured one (COD 9014595) in space group Pnma too but with its atoms arranged differently."]}, "run_times": {"this_property": ["r²SCAN+SOC single point with band energies (28 atoms, 36 k-points, with a search for the band edges over many further k-points): 24 s on 16 vCPUs (AMD EPYC)."]}}